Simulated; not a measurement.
{"formula": "CdF4", "space_group": "C2/m", "property": "refractive index and optical absorption", "method": {"name": "r²SCAN+rVV10 by independent particles, moved to HSE06's gap, without excitons, local fields, phonons or spin–orbit coupling", "program": "dft", "known_error": "In our tests on 54 crystals with direct gaps over 1.2 eV, it missed the refractive index measured below the gap by 3% on average, while Abbe numbers were about a quarter too high, and absorption near the edge was often only half the measured."}, "notes": ["Local fields would lower the index and the absorption most for light polarised perpendicular to its layers. In our tests on four layered semiconductors, that index less the one within the layers was 0.2 to 0.6 too high, so a large birefringence may be half the real one, and a small one many times too small or of the wrong sign.", "The onsets rest on HSE06's gap, which is too narrow in such halides, and leave out excitons, which lower a real edge and so take back part of that error. In our tests on five, that gap lay from 1.5 eV under the measured edge of absorption to 0.3 above it.", "Coordinates of k are in the reciprocal axes of the conventional cell.", "The remaining notes are on the crystal's structure and ground state.", "The gap of a halide in r²SCAN+rVV10 is typically 25 to 35% too narrow, by our tests."], "values": {"refractive_index_at_long_wavelengths": 1.57, "electronic_permittivity": 2.45, "refractive_index_at_589_nm": 1.59, "refractive_index_at_589_nm_by_polarisation": {"at 55° from a": 1.45, "along b": 1.48, "at 33° from c": 1.81}, "birefringence_at_long_wavelengths": 0.328, "birefringence_at_589_nm": 0.36, "abbe_number": 39, "onset_of_direct_absorption_at_1_per_μm_eV": 5.33, "onset_above_band_gap_eV": 0.15, "onset_of_direct_absorption_at_10_per_μm_eV": 5.44, "direct_absorption_at_589_nm_per_μm": 0, "efficiency_of_an_ideal_solar_cell_0.5_μm_thick_by_direct_absorption_percent": 0.0}, "structure": {"cell": {"a": 6.274, "b": 3.522, "c": 6.404, "beta": 111.97}, "sites": [["Cd", "2a", 0, 0, 0], ["F", "4i", 0.2733, 0, 0.8475], ["F", "4i", 0.4307, 0, 0.5658]], "relaxed_in": "r²SCAN+rVV10", "starting_structure": "a calculated one from the Alexandria database"}, "ground_state": {"method": "r²SCAN+rVV10", "program": "dft", "energy_above_hull_meV_per_atom": 79, "magnetic_order": "none"}, "notes_on_the_results": {"notes": ["Every transition is moved up by 1.83 eV, which makes the least direct gap 5.26 eV, as in HSE06. The band gap in HSE06 is 5.18 eV, and without phonons nothing is absorbed between the two.", "The transition across r²SCAN+rVV10's least direct gap, at the zone-boundary point k = (0, 0, 0.5), is forbidden or nearly so: its Kane energy 2|p|²/m is under 0.01 eV. The first transition at that point whose mean Kane energy is 1 eV or more lies 0.83 eV higher.", "Some polarisation reaches 1 per μm at 5.31 eV, and at 5.48 eV all of them do, a spread of 0.17 eV. The first polarisation lies along b and the last at 56° from c, 90° apart.", "Up to 12 eV, the mean ε₂, smoothed by 0.1 eV, has peaks of 2.9 at 5.8 eV, 0.54 at 7.5 eV, 0.95 at 9.9 eV and 0.99 at 10.5 eV."]}, "run_times": {"this_property": ["HSE06 single point with band energies (5 atoms, 81 k-points, bands at 6 k-points): 6 s on 16 vCPUs (Intel Xeon).", "r²SCAN+rVV10 single point with independent-particle optics (5 atoms, 240 k-points, 120-point k-mesh for the optics, 40 bands, k·p interpolation between the k-points): 33 s on 4 vCPUs (Intel Xeon).", "r²SCAN+rVV10 single point with independent-particle optics (5 atoms, 240 k-points, 1 k-point for the optics, 9 empty bands): 8 s on 4 vCPUs (Intel Xeon).", "Together these used 4.3 vCPU-minutes."]}}